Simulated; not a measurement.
{"material": "amorphous SiO₂/largely crystalline HfO₂ with an oxide layer of Ce, at 3.6×10¹⁴ cations/cm²", "family": "thinner and thicker dipole layers between amorphous silica and largely crystalline hafnia", "design": {"dopant": "Ce", "codopant": null, "share": 50, "cations": 4}, "added_cations_1e14_per_cm2": {"Ce": 3.63}, "method": "Learned potentials made this structure. NEP89 quenched the two films, and PET-MAD relaxed them, and then, with every mass set to 25 u, melted the middle of the stack at 5000 K, held it at 3200 K for 4.5 ps, cooled it to 1400 K in 9 ps and then to 100 K, and relaxed it. r²SCAN at 500 eV (PAW, Γ point, dipole correction) then relaxed it for up to 12 steps, towards 0.12 eV/Å. Atoms tagged 0 stayed where the potentials put them, and those tagged 2 moved as one body. The undoped stacks' and crystalline oxides' values were calculated beforehand in the DFT code, with the same PAW files. A threshold shift is the vacuum step of a blank, which is the same stack with a layer of HfO₂, less this stack's. The blank's layer has as many cations as this one. What HSE06 adds to the blank is taken from a blank with eight. No cell was tested for whether bonds still join the silica to the hafnia.", "check_against_measurements": "At this dose the method failed its check. With La, Al and Y, mean shifts from the blank were 0.165 V off, where predicting no shift gives 0.166, though the three came out in the measured order. From the stack with no layer, which wasn't the check's zero, they were 0.05 V off. The measured values were interpolated or scaled from other doses, and the other elements and quantities are unchecked at this one. No measured shift was compared for Ce.", "limits": "There is no silicon channel, gate metal or fixed charge, and the layer was put at the interface by hand. The potentials have no explicit long-range electrostatics. PET-MAD's energies favour large dipoles more than r²SCAN's do, so it probably exaggerates differences between layers. The slab's free faces can set its gap. The melt's height is fixed by an assumed volume for each oxide, which the added thickness mostly repeats.", "note": "This is one small glass. Its step scatters from glass to glass by 0.6 to 1.2 V, depending on the layer, so only the mean of many is a prediction. A state's shares are as the DFT code divides it among the atoms, and another division would give other shares.", "zero_of_the_shifts": "The blank only adds HfO₂ to HfO₂, which should shift nothing, yet its vacuum step lies 0.21 ± 0.05 V from that of the stack with no layer, for an unknown cause. So the zero of these shifts is unsure by about that much, and those from the blank were mostly more negative than the measured ones.", "threshold_shift_of_all_cells_V": {"mean": -0.343, "standard_error": 0.061, "cells": 125, "mean_from_the_stack_with_no_layer": -0.133}, "r2SCAN": {"vacuum_step_hafnia_less_silica_eV": -1.289, "slab_gap_eV": 0.751, "highest_filled_state_shares": {"O": 0.95, "Si": 0.05, "Hf": 0.0, "Ce": 0.0}, "lowest_empty_state_shares": {"O": 0.04, "Si": 0.0, "Hf": 0.0, "Ce": 0.95}, "threshold_shift_V": -0.548, "largest_force_left_eV_per_angstrom": 0.071, "dopants": {"Ce": {"effective_coordination_number": 4.6, "oxygen_bond_angstrom": 2.201, "share_of_its_oxygens_on_Si": 0.33, "share_of_its_oxygens_on_Hf": 0.83}}, "Si_O_Si_bridges": 43, "oxygens_on_one_Si": 11, "O_O_bonds": 0}, "structure_from_the_learned_potentials": {"cell_angstrom": [10.5, 10.5, 28.0], "elements": "O Si Si O O Si Si O O Si O O O O O O Si Si O O O O O Si O O O O O Si O O Si Si Si O O O O O Si O Si O O Si O Si O O O O O O Si Si Si O Si O Si O O O O O Si Si Si O O O O O O O Hf O O Hf Hf O Hf O Hf O O Hf O O O Hf O O Hf O Hf O O Hf O O O O Hf O O O Hf Hf O O O Hf O Hf O Hf O O O Hf O Hf O Hf O O O Hf O O Hf O O Hf O Hf O O O Hf O O O Ce Ce Ce O O O Ce O O O O", "tags": "011101101001001000001100111100000101100011010011010001100011010011011000122121121211212112122221111211222212211222212111211221121211122122112122111111111111", "positions_angstrom": [[3.617, 1.126, 7.381], [10.034, 4.428, 11.902], [8.988, 2.047, 13.38], [8.01, 0.942, 10.131], [2.63, 7.328, 5.555], [2.422, 3.729, 12.452], [1.432, 1.282, 10.884], [6.095, 4.151, 5.792], [6.418, 4.244, 12.549], [1.507, 3.139, 6.178], [9.418, 0.23, 6.009], [2.276, 8.237, 10.155], [2.141, 4.634, 5.938], [0.182, 6.115, 6.001], [5.934, 2.954, 10.255], [10.441, 2.784, 5.845], [6.279, 2.517, 5.982], [1.749, 6.162, 6.331], [7.219, 9.412, 6.86], [8.988, 1.961, 7.932], [0.961, 10.468, 11.733], [9.635, 2.863, 12.147], [2.459, 2.173, 5.281], [8.832, 9.543, 6.961], [3.867, 3.787, 11.763], [2.918, 7.488, 12.674], [9.369, 7.406, 11.166], [1.794, 10.027, 14.15], [9.32, 8.074, 6.565], [2.61, 7.685, 8.65], [4.846, 8.746, 6.322], [6.202, 2.205, 7.581], [6.778, 5.261, 6.782], [0.422, 10.248, 13.271], [9.443, 6.507, 6.937], [0.138, 1.45, 9.904], [5.181, 5.469, 10.477], [1.699, 2.822, 7.772], [9.465, 6.393, 8.568], [7.808, 2.2, 5.53], [8.707, 8.193, 12.421], [4.96, 7.916, 11.101], [3.26, 8.761, 6.098], [9.246, 4.906, 10.583], [5.09, 1.649, 5.265], [9.194, 1.832, 6.307], [2.688, 1.551, 9.846], [3.404, 8.321, 11.354], [9.324, 9.931, 8.46], [7.187, 6.656, 10.016], [3.969, 6.852, 8.964], [2.619, 8.9, 7.576], [6.53, 4.688, 8.282], [6.318, 7.932, 16.969], [5.385, 4.156, 11.314], [3.077, 2.262, 8.408], [6.088, 8.315, 7.228], [6.265, 6.781, 6.737], [8.752, 6.374, 10.035], [1.166, 4.546, 11.788], [3.602, 1.123, 5.751], [7.765, 1.05, 12.996], [8.343, 5.433, 6.438], [1.749, 6.509, 7.938], [10.184, 1.063, 13.916], [7.855, 7.278, 13.51], [5.746, 3.326, 8.659], [9.287, 0.932, 9.149], [5.486, 6.99, 9.827], [5.972, 8.356, 8.86], [3.092, 10.142, 5.248], [4.138, 3.494, 8.509], [8.827, 4.338, 18.21], [0.108, 7.899, 20.728], [0.157, 9.65, 22.683], [1.278, 9.601, 19.102], [1.522, 9.648, 21.208], [5.018, 9.344, 14.392], [3.903, 2.529, 18.429], [6.771, 2.641, 21.227], [0.238, 7.812, 18.48], [5.36, 0.896, 20.738], [6.434, 7.928, 14.936], [0.8, 8.645, 16.762], [9.363, 4.392, 22.319], [2.686, 4.347, 13.96], [8.215, 9.646, 22.749], [0.281, 4.534, 18.445], [7.498, 5.904, 15.709], [7.883, 4.391, 20.94], [8.208, 3.05, 14.442], [6.771, 6.142, 21.227], [2.958, 9.646, 22.743], [8.217, 6.146, 22.748], [1.522, 2.647, 21.206], [1.779, 0.964, 16.971], [5.128, 7.769, 18.632], [4.029, 1.257, 15.203], [6.346, 0.807, 16.995], [6.774, 9.643, 21.222], [10.153, 6.233, 17.315], [1.962, 2.153, 12.237], [5.401, 2.642, 22.699], [5.356, 4.391, 20.74], [1.521, 6.148, 21.208], [2.637, 7.898, 20.924], [6.64, 6.058, 18.997], [7.886, 7.893, 20.935], [9.361, 7.894, 22.318], [8.16, 6.082, 17.563], [1.276, 6.188, 19.158], [5.357, 7.887, 20.74], [8.216, 2.641, 22.752], [9.363, 0.895, 22.317], [5.402, 6.14, 22.699], [3.464, 6.32, 14.165], [0.106, 4.397, 20.727], [3.694, 0.07, 13.522], [7.525, 9.165, 11.859], [4.118, 6.118, 18.581], [0.158, 2.647, 22.684], [7.751, 9.721, 17.442], [6.371, 2.661, 19.105], [4.104, 4.395, 22.321], [5.401, 9.644, 22.69], [7.639, 5.06, 13.893], [4.776, 4.134, 16.604], [2.64, 0.896, 20.922], [1.034, 2.687, 19.106], [4.105, 7.894, 22.321], [1.393, 4.066, 16.828], [7.569, 9.642, 15.376], [0.499, 0.86, 18.509], [2.636, 4.4, 20.925], [0.157, 6.146, 22.685], [5.235, 1.021, 18.667], [0.111, 0.901, 20.727], [4.106, 0.894, 22.319], [4.115, 9.519, 18.145], [3.185, 7.421, 15.707], [7.888, 0.894, 20.932], [5.088, 4.317, 18.561], [2.959, 2.647, 22.735], [2.959, 6.149, 22.74], [9.457, 5.209, 13.188], [6.413, 0.235, 11.213], [6.411, 1.104, 14.824], [2.601, 9.423, 16.46], [3.657, 9.913, 11.656], [8.732, 8.069, 18.208], [5.4, 6.358, 14.131], [2.964, 2.949, 16.307], [5.245, 1.196, 12.874], [9.887, 9.005, 13.205], [9.242, 0.435, 17.803], [6.542, 9.702, 19.104]]}, "structure_after_r2SCAN": {"cell_angstrom": [10.5, 10.5, 28.0], "elements": "O Si Si O O Si Si O O Si O O O O O O Si Si O O O O O Si O O O O O Si O O Si Si Si O O O O O Si O Si O O Si O Si O O O O O O Si Si Si O Si O Si O O O O O Si Si Si O O O O O O O Hf O O Hf Hf O Hf O Hf O O Hf O O O Hf O O Hf O Hf O O Hf O O O O Hf O O O Hf Hf O O O Hf O Hf O Hf O O O Hf O Hf O Hf O O O Hf O O Hf O O Hf O Hf O O O Hf O O O Ce Ce Ce O O O Ce O O O O", "tags": "011101101001001000001100111100000101100011010011010001100011010011011000122121121211212112122221111211222212211222212111211221121211122122112122111111111111", "positions_angstrom": [[3.617, 1.126, 7.381], [9.997, 4.34, 11.795], [8.864, 1.989, 13.291], [7.996, 0.927, 10.11], [2.63, 7.328, 5.555], [2.351, 3.632, 12.358], [1.412, 1.19, 10.835], [6.095, 4.151, 5.792], [6.366, 4.25, 12.572], [1.507, 3.139, 6.178], [9.418, 0.23, 6.009], [2.185, 8.203, 10.12], [2.141, 4.634, 5.938], [0.182, 6.115, 6.001], [5.926, 2.979, 10.26], [10.441, 2.784, 5.845], [6.279, 2.517, 5.982], [1.749, 6.162, 6.331], [7.219, 9.412, 6.86], [8.988, 1.961, 7.932], [0.794, 10.409, 11.656], [9.528, 2.8, 12.066], [2.459, 2.173, 5.281], [8.832, 9.543, 6.961], [3.833, 3.716, 11.765], [2.692, 7.463, 12.607], [9.303, 7.37, 11.136], [1.623, 9.981, 14.07], [9.32, 8.074, 6.565], [2.61, 7.685, 8.65], [4.846, 8.746, 6.322], [6.202, 2.205, 7.581], [6.778, 5.261, 6.782], [0.261, 10.179, 13.186], [9.443, 6.507, 6.937], [0.142, 1.452, 9.857], [5.122, 5.503, 10.549], [1.699, 2.822, 7.772], [9.465, 6.393, 8.568], [7.808, 2.2, 5.53], [8.587, 8.127, 12.371], [4.857, 7.974, 11.096], [3.26, 8.761, 6.098], [9.143, 4.86, 10.538], [5.09, 1.649, 5.265], [9.194, 1.832, 6.307], [2.685, 1.516, 9.829], [3.272, 8.31, 11.342], [9.324, 9.931, 8.46], [7.131, 6.639, 10.006], [3.969, 6.852, 8.964], [2.619, 8.9, 7.576], [6.53, 4.688, 8.282], [5.92, 7.902, 16.748], [5.338, 4.158, 11.326], [3.077, 2.262, 8.408], [6.088, 8.315, 7.228], [6.265, 6.781, 6.737], [8.696, 6.343, 10.001], [1.12, 4.35, 11.554], [3.602, 1.123, 5.751], [7.61, 1.051, 12.88], [8.343, 5.433, 6.438], [1.749, 6.509, 7.938], [10.033, 0.992, 13.834], [7.712, 7.175, 13.404], [5.746, 3.326, 8.659], [9.283, 0.928, 9.135], [5.44, 7.008, 9.854], [5.972, 8.356, 8.86], [3.092, 10.142, 5.248], [4.138, 3.494, 8.509], [8.322, 4.338, 18.026], [-0.427, 7.905, 20.53], [-0.378, 9.656, 22.485], [0.795, 9.597, 18.883], [0.988, 9.655, 21.01], [4.773, 9.414, 14.268], [3.424, 2.514, 18.18], [6.237, 2.648, 21.029], [-0.276, 7.807, 18.303], [4.825, 0.903, 20.54], [6.145, 7.894, 14.729], [0.248, 8.639, 16.566], [8.828, 4.399, 22.121], [2.421, 4.295, 13.85], [7.68, 9.652, 22.55], [-0.219, 4.533, 18.228], [7.133, 5.842, 15.51], [7.348, 4.398, 20.742], [8.153, 2.992, 14.387], [6.236, 6.149, 21.028], [2.423, 9.653, 22.545], [7.682, 6.152, 22.55], [0.987, 2.654, 21.008], [1.316, 0.962, 16.779], [4.67, 7.766, 18.431], [3.814, 1.44, 14.97], [5.939, 0.795, 16.818], [6.24, 9.65, 21.024], [9.642, 6.239, 17.113], [1.965, 2.012, 12.231], [4.866, 2.648, 22.501], [4.821, 4.398, 20.542], [0.986, 6.155, 21.01], [2.103, 7.905, 20.726], [6.117, 6.068, 18.803], [7.351, 7.9, 20.737], [8.827, 7.901, 22.12], [7.664, 6.08, 17.4], [0.764, 6.184, 18.952], [4.822, 7.894, 20.542], [7.681, 2.648, 22.554], [8.829, 0.902, 22.119], [4.867, 6.147, 22.501], [3.087, 6.312, 14.152], [-0.429, 4.404, 20.529], [3.472, 0.154, 13.415], [7.428, 9.13, 11.831], [3.605, 6.166, 18.455], [-0.376, 2.654, 22.486], [7.31, 9.697, 17.292], [5.853, 2.684, 18.901], [3.57, 4.402, 22.123], [4.866, 9.651, 22.492], [7.706, 4.988, 13.814], [4.163, 4.297, 16.434], [2.105, 0.902, 20.724], [0.549, 2.701, 18.898], [3.57, 7.901, 22.123], [0.865, 4.059, 16.584], [7.26, 9.658, 15.22], [0.026, 0.872, 18.323], [2.101, 4.407, 20.726], [-0.377, 6.152, 22.487], [4.764, 1.024, 18.469], [-0.424, 0.908, 20.528], [3.571, 0.901, 22.121], [3.675, 9.542, 17.961], [2.769, 7.432, 15.675], [7.354, 0.901, 20.734], [4.538, 4.343, 18.386], [2.424, 2.654, 22.537], [2.424, 6.155, 22.542], [9.545, 5.149, 13.122], [6.336, 0.198, 11.092], [6.187, 1.089, 14.689], [2.088, 9.388, 16.369], [3.428, 9.916, 11.584], [8.233, 8.053, 18.088], [4.971, 6.478, 14.013], [2.478, 2.944, 16.093], [5.135, 1.128, 12.702], [9.754, 8.921, 13.186], [8.764, 0.443, 17.648], [6.063, 9.701, 18.913]]}, "run_times": ["melt and quench of 2 cells with the learned potential PET-MAD, 64 runs (156 atoms): 2,606 to 5,207 s each on 4 vCPUs (AMD EPYC, Intel Xeon).", "r²SCAN relaxation, 128 runs (156 atoms): 310 to 4,120 s each on 16 vCPUs (AMD EPYC, Intel Xeon).", "HSE06 single point, 4 runs (156 atoms): 414 to 1,351 s each on 16 vCPUs (AMD EPYC)."]}